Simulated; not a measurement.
{"formula": "La4NS3", "space_group": "Cmmm", "property": "orbital make-up of the electronic states", "method": {"name": "r²SCAN, with Löwdin's projections of the states", "program": "our DFT code", "known_error": "In our tests on 61 crystals, our DFT code and VASP agreed within 0.05 eV on a centre and 1 point on a share nine times in ten, but another choice of orbitals often changes a share by 10 to 60% of itself, and typically moves a centre by 0.1 eV, or by 0.3 for an early metal's d and 0.7 for a metal's p."}, "notes": ["Our DFT code projects the states on free atoms' orbitals, made orthogonal by Löwdin's method, and our own script averages over energy, so counts and shares are approximate.", "A shell's centre is the mean energy of the middle 80% of its filled states, over all its element's atoms, and its marks are the means around their 10% and 90% points. Its count includes its share of the bonds, so a formally empty shell has one too.", "What a shell has below the lowest energy that is counted, as in the 2s bands of N, O and F, is left out, so its count can be short.", "Energies are from the Fermi level, and states are counted down to −12 eV. A shell may have gaps between its marks, so its centre is a mean and needn't be a level. Weight in a distant band can pull a mark far out, and the centre too.", "Densities of states are of both spins, and are converged to about 5%, except beside narrow peaks and in dips. Those at the Fermi level are averaged over about 0.1 eV, so beside a steep edge they take in its tail.", "The rest of the states lies in shells that aren't named, such as most elements' outer s, or in no orbital, as between the atoms. Most metals' empty p shells aren't projected on, so their neighbours' counts and shares take in part of that weight.", "The d shell of La is wide enough to take in part of the neighbours' states, so its weight in the filled states and at the Fermi level can be too high.", "The f shell of La is empty in the free atom, so its count is mixed in from other states, and its weight in the filled states and at the Fermi level depends much on the projection."], "values": {"filled_shells": {"La 5d": {"electrons_per_atom": 1.7, "centre_eV": -2.95, "lower_mark_eV": -5.3, "upper_mark_eV": -0.3}, "La 4f": {"electrons_per_atom": 0.2, "centre_eV": -2.59, "lower_mark_eV": -4.7, "upper_mark_eV": -0.2}, "N 2p": {"electrons_per_atom": 4.0, "centre_eV": -2.82, "lower_mark_eV": -3.5, "upper_mark_eV": -2.6}, "S 3p": {"electrons_per_atom": 4.5, "centre_eV": -4.45, "lower_mark_eV": -5.4, "upper_mark_eV": -3.6}}, "states_at_the_fermi_level_per_eV_per_atom": 0.43, "mean_states_per_eV_per_atom_in_ranges_from_the_fermi_level": {"−1.5 to 0 eV": 0.25, "−0.3 to 0 eV": 0.33, "0 to 0.3 eV": 0.41, "0 to 1.5 eV": 0.67}, "shares_at_the_fermi_level_percent": {"La 5d": 74, "La 4f": 15, "S 3p": 5, "N 2p": 2, "the rest": 4}, "states_at_the_fermi_level_per_eV_per_atom_of_its_element": {"La 5d": 0.64, "La 4f": 0.13, "N 2p": 0.055, "S 3p": 0.056}}, "structure": {"cell": {"a": 8.234, "b": 11.515, "c": 4.019}, "sites": [["La", "4g", 0.2804, 0, 0], ["La", "4j", 0, 0.2672, 0.5], ["N", "2c", 0.5, 0, 0.5], ["S", "2d", 0, 0, 0.5], ["S", "4e", 0.25, 0.25, 0]], "relaxed_in": "r²SCAN", "starting_structure": "a calculated one from the Alexandria database"}, "ground_state": {"method": "r²SCAN", "program": "our DFT code", "energy_above_hull_meV_per_atom": 35, "magnetic_order": "none"}, "notes_on_the_results": {"notes": ["Within 1.5 eV of the Fermi level the density of states, per eV and atom and averaged over about 0.1 eV, is highest (1.19) at the upper end of that range. Within 1.5 eV of the Fermi level it is lowest (0.052) at the lower end of that range."]}, "run_times": {"this_property": ["Our DFT code, r²SCAN single point with density of states (8 atoms, 324 k-points, 1,600-point k-mesh for the density of states): 23 s on 16 vCPUs (AMD EPYC)."]}}